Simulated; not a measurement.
{"subject": "Diffusion of one Mg adatom on Ta(100)", "series": ["Adatoms on Ta(100), in which the adatom changes", "Mg adatoms on metals' bcc (100) faces, in which the substrate's metal changes"], "substrate": "The cell has Ta₉₆ and one adatom, in 13.18 × 13.18 Å at 90°, and is 23.7 Å high. It was cut from the bcc crystal (a = 3.294 Å in r²SCAN+rVV10), and its lowest 32 atoms are held. The clean slab was relaxed in each semilocal method, also from one random shake, which found nothing lower by over 0.02 eV. No other reconstruction was tried, whatever the real face does.", "method": {"r²SCAN+rVV10": "Plane-wave PAW in the DFT code, with a cutoff of 450 eV (the middle of a smooth one), 3 × 3 k-points centred on Γ, Gaussian smearing of 0.15 eV extrapolated to zero, and a dipole correction. Sites and saddles were run without spin, unless a test of each found a lower magnetic state. Each site and saddle is converged to 0.03 eV/Å on DFT's own forces, and each saddle's DFT curvature along its path is negative or nearly zero, unless a doubt says otherwise. Forces had an SCF tolerance of 1e-6 eV an atom, which is looser than the default. Each energy had the default, and the program's search for lower electronic states.", "PBEsol": "Converged in the same way at its own lattice constant (-0.4%), with a cutoff of 420 eV. Its points began at r²SCAN+rVV10's, and it had no search of its own for other sites or paths.", "RPBE": "Converged in the same way at its own lattice constant (+1.4%), with a cutoff of 420 eV. Its points began at r²SCAN+rVV10's, and it had no search of its own for other sites or paths.", "search": "The learned potential PET-MAD-S v1.6.0, corrected to this case's 12 r²SCAN+rVV10 points, proposed the structures. From 5 unlike places it found 1 site and traced 1 path between sites, and 2 exchanges with one surface atom, of which DFT followed the lowest if it came within about 0.6 eV of the hops. Every energy here is DFT's, but which sites a saddle joins, and the stability of each point in other directions, rest on that corrected potential. An exchange that DFT didn't follow can still end far below the adatom's lowest site.", "left_out": "The energies have no zero-point or thermal part, and no spin–orbit coupling. The cell is neutral, and the surface has no defects but those named."}, "known_errors": ["Against 87 measured barriers on flat faces, mostly of metals, r²SCAN+rVV10's median error is 26% (0.08 eV), more often too high than too low, which misses our mark of 20%. Between cases that share an adatom or a substrate and differ by over 0.1 eV, it has the right order in 169 of 186 pairs, with a mean error of 47% of the mean difference. The measurements have errors too, and those of different laboratories sometimes differ severalfold. On the 67 that all three have, the median errors are 25% in r²SCAN+rVV10, 26% in PBEsol and 19% in RPBE.", "Against 26 measured adsorption energies of metal atoms, nearly all on metals, r²SCAN+rVV10's median error is 26% (0.53 eV; always guessing the measured median gives 15%), and it binds too strongly in 21. That misses our mark of 10%.", "A harder search from other starts, begun on another potential, was made for 24 random cases of this sort. It changed none of 31 barriers by over 0.03 eV, and 2 more had a value in only one of the searches. Rearranged structures are only met by chance, and it met one over 0.1 eV below the usual search's lowest in 1 of those cases. In one its lowest site was 1.6 eV (20%) higher.", "In 15 random cases on flat metals, two more layers with a finer k-mesh and more vacuum changed barriers by a mean of 0.01 eV (2% of their mean size) and at most 0.03 eV, and adsorption energies by a mean of 0.04 eV (1% or less of their mean size) and at most 0.14 eV. In 1 case the larger cell gave no barrier. In one more the two cells' lowest sites were unlike structures, 2.8 eV apart.", "In 11 random cases on flat metals, a wider cell changed barriers by a mean of 0.01 eV (3% of their mean size) and at most 0.07 eV, and adsorption energies by a mean of 0.04 eV (1% of their mean size) and at most 0.11 eV. In one more the two cells' lowest sites were unlike structures, 1.1 eV apart."], "meanings": "An adsorption energy is from the clean slab and the free atom, and is negative where the atom binds. A barrier for hopping is the highest saddle on the lowest route that was found from the adatom's lowest site to a copy of it, less that site's energy. A structure counts as rearranged, and not as a site, if an atom of the slab has left its place, or if the adatom lies over 2 Å below where it would touch the slab from above (by covalent radii).", "energies_eV": {"barrier for hopping, in the easiest direction": {"r²SCAN+rVV10": 0.506, "PBEsol": 0.475, "RPBE": 0.412}, "adsorption energy": {"r²SCAN+rVV10": -1.886, "PBEsol": -1.779, "RPBE": -1.32}}, "agreement_between_methods": ["The barrier for hopping spans 0.094 eV among these 3 methods, or 20% of their mean size.", "The adsorption energy spans 0.566 eV among these 3 methods, or 34% of their mean size.", "They agree on the sign of each energy that more than one of them gives."], "rates_per_second": {"about": "At 25, 100, 250 and 400 °C, for crossing one copy of that saddle from the site that its barrier counts from, by transition-state theory with no tunnelling or recrossing. Every method takes r²SCAN+rVV10's prefactors, which treat the adatom alone, on a held slab, as a quantum harmonic oscillator. The prefactors haven't been checked against measurements, and an error of 0.1 eV in a barrier changes a rate 49-fold at 25 °C and 5.6-fold at 400 °C.", "hopping, in the easiest direction": {"prefactor": "7.0e12, 6.9e12, 6.8e12, 6.7e12 (from vibrations of 4.7, 4.7 and 5.9 THz at the site, and 3.5 and 5.6 THz across the saddle)", "r²SCAN+rVV10": "1.9e4, 1.0e6, 9.1e7, 1.1e9", "PBEsol": "6.5e4, 2.6e6, 1.8e8, 1.9e9", "RPBE": "7.6e5, 1.9e7, 7.3e8, 5.6e9", "fastest_over_slowest": "39, 19, 8, 5.1"}}, "routes_in_r²SCAN+rVV10": {"barrier for hopping, in the easiest direction": "Routes of this height span the whole plane. On the corrected potential one of them has 1 move, of 3.3 Å, and advances by (3.3, 0.0) Å."}, "sites_and_saddles_in_r²SCAN+rVV10": {"lowest site": {"place": "a fourfold hollow", "nearest_neighbours_A": "4 Ta at 3.01, 1 Ta at 3.18", "height_over_the_clean_slab's_outermost_atom_A": 1.84, "most_displaced_atom_of_the_slab": "Ta, by 0.11 Å", "adatom's_Bader_charge_e": 0.92, "adatom's_Hirshfeld_moment_muB": 0.0, "change_in_the_work_function_eV": -0.03, "atoms_around_the_adatom_A": "Mg 0.00 0.00 0.00; Ta 1.70 -1.70 -1.81; Ta 1.69 1.70 -1.81; Ta -1.71 -1.70 -1.81; Ta -1.71 1.70 -1.81; Ta -0.01 0.00 -3.18"}, "saddle of the hop": {"energy_over_the_lowest_site_eV": 0.506, "place": "a bridge", "nearest_neighbours_A": "2 Ta at 2.95", "height_over_the_clean_slab's_outermost_atom_A": 2.44, "most_displaced_atom_of_the_slab": "Ta, by 0.05 Å", "adatom's_Bader_charge_e": 0.55, "adatom's_Hirshfeld_moment_muB": 0.0, "change_in_the_work_function_eV": -0.28, "adatom's_rough_share_of_the_motion_along_the_path": 0.99, "atoms_around_the_adatom_A": "Mg 0.00 0.00 0.00; Ta 1.67 0.00 -2.43; Ta -1.68 0.00 -2.43; Ta -0.01 -1.64 -3.90; Ta -0.01 1.64 -3.90; Ta 1.64 -3.24 -2.43; Ta 1.64 3.24 -2.43; Ta -1.65 -3.24 -2.43; Ta -1.65 3.24 -2.43"}}, "clean_surface": {"work_function_eV": {"r²SCAN+rVV10": 3.9, "PBEsol": 3.87, "RPBE": 3.62}, "top_layer's_d_band_centre_from_the_Fermi_level_eV": {"r²SCAN+rVV10": {"Ta": 0.92}}}, "free_atom": {"moment_muB": {"r²SCAN+rVV10": 0.0, "PBEsol": 0.0, "RPBE": 0.0}}, "run_times": ["r²SCAN+rVV10 relaxation of a bulk metal in the DFT code (1 atoms): 12 s on 8 vCPUs (AMD EPYC).", "r²SCAN+rVV10 relaxation of a clean slab (96 atoms): 1,426 s on 16 vCPUs (AMD EPYC).", "search for sites and paths on the learned potential PET-MAD-S v1.6.0 (97 atoms): 163 s on 8 vCPUs (AMD EPYC).", "r²SCAN+rVV10 single points that steer the search in the DFT code, 3 runs (97 atoms): 18 to 27 s each on one H100.", "search for sites and paths on the learned potential PET-MAD-S v1.6.0, corrected to the DFT points so far, 2 runs (97 atoms): 178 to 220 s each on 8 vCPUs (AMD EPYC).", "r²SCAN+rVV10 points that settle a minimum, and its search for lower states, in the DFT code (97 atoms): 171 s on one H100.", "r²SCAN+rVV10 points that settle a saddle, and its search for lower states, in the DFT code (97 atoms): 83 s on one H100.", "r²SCAN+rVV10 single point of a clean slab, with the search for lower states, in the DFT code (96 atoms): 3,203 s on 16 vCPUs (AMD EPYC).", "r²SCAN+rVV10 states of a free atom in the DFT code (1 atoms): 36 s on 8 vCPUs (AMD EPYC).", "r²SCAN+rVV10 single points for the adatom's vibrations in the DFT code, 2 runs (97 atoms): 46 to 69 s each on one H100.", "PBEsol relaxation of a bulk metal in the DFT code (1 atoms): 8 s on 8 vCPUs (AMD EPYC).", "PBEsol relaxation of a clean slab, 2 runs (96 atoms): 50 to 502 s each on 16 vCPUs (AMD EPYC).", "PBEsol single point of a clean slab, with the search for lower states, in the DFT code (96 atoms): 601 s on 16 vCPUs (AMD EPYC).", "PBEsol states of a free atom in the DFT code (1 atoms): 6 s on 8 vCPUs (AMD EPYC).", "PBEsol points that settle a minimum, and its search for lower states, in the DFT code (97 atoms): 52 s on one H100.", "PBEsol points that settle a saddle, and its search for lower states, in the DFT code (97 atoms): 40 s on one H100.", "RPBE relaxation of a bulk metal in the DFT code (1 atoms): 9 s on 8 vCPUs (AMD EPYC).", "RPBE relaxation of a clean slab, 2 runs (96 atoms): 108 to 612 s each on 16 vCPUs (AMD EPYC, Intel Xeon).", "RPBE single point of a clean slab, with the search for lower states, in the DFT code (96 atoms): 774 s on 16 vCPUs (Intel Xeon).", "RPBE states of a free atom in the DFT code (1 atoms): 7 s on 8 vCPUs (AMD EPYC).", "RPBE points that settle a minimum, and its search for lower states, in the DFT code (97 atoms): 87 s on one H100.", "RPBE points that settle a saddle, and its search for lower states, in the DFT code (97 atoms): 45 s on one H100."]}